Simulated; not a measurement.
{"series": "Ions by the loss of X from Co(CO)X, in the gas", "what_changes": "the ligand X", "about": "These values are gathered from the members' own records, and the series may have further members that aren't given here. A pair of members is compared in the methods that have both. The methods disagree on it if two put it in opposite orders, each by more than any stated margin, and it's otherwise too close to tell if one is within that margin. Signs are counted likewise. A percentage is null where the mean size is within the margin. Agreement between methods doesn't show that they're right.", "quantities": [{"quantity": "the threshold at 0 K of dissociative attachment, with the electron on what is lost, in eV", "methods_and_checks": ["A threshold is the least energy that an electron has to bring for the parts at rest, with no barrier or resonance calculated, and a negative one means that the step gives out energy. Single points in PySCF, in a triple-zeta basis with diffuse functions (quadruple zeta for CCSD(T)), on ωB97X-D3(BJ) structures, with a shared spin–orbit shift and, unless the value is vertical, zero-point energy. A member may never have been made. Each ion has the lowest form that any start reached. Other isomers weren't searched for, and may lie lower. Thresholds of attachment aren't checked against measurements."], "members": [{"member": "e⁻ + CoCp(CO) → Co(CO) + Cp⁻ (X = Cp)", "note": "In ωB97M-V, Co(CO) is a mixture of spins (⟨S²⟩ is 0.99, against 0.75 for a pure doublet), and no energy is corrected for that.", "ωB97M-V": 2.04, "PBE0-D3(BJ)": 2.11, "r²SCAN-D4": 2.18, "B2GP-PLYP-D3(BJ)": 2.24, "CCSD(T)": 2.38}, {"member": "e⁻ + Co(MeCp)(CO) → Co(CO) + MeCp⁻ (X = MeCp, methylcyclopentadienyl)", "note": "In the reference determinant of B2GP-PLYP-D3(BJ), Co(MeCp)(CO) is a mixture of spins (⟨S²⟩ is 2.17, against 2.00 for a pure triplet), which makes B2GP-PLYP-D3(BJ) less sure. In ωB97M-V, Co(CO) is a mixture of spins (⟨S²⟩ is 0.99, against 0.75 for a pure doublet), and no energy is corrected for that.", "ωB97M-V": 2.14, "PBE0-D3(BJ)": 2.22, "r²SCAN-D4": 2.29, "B2GP-PLYP-D3(BJ)": 2.34}, {"member": "e⁻ + Co(allyl)(CO) → Co(CO) + allyl⁻ (X = allyl, allyl)", "note": "In ωB97M-V, Co(CO) is a mixture of spins (⟨S²⟩ is 0.99, against 0.75 for a pure doublet), and no energy is corrected for that.", "ωB97M-V": 2.16, "PBE0-D3(BJ)": 2.28, "r²SCAN-D4": 2.36, "B2GP-PLYP-D3(BJ)": 2.46, "CCSD(T)": 2.38}, {"member": "e⁻ + CoH(CO) → Co(CO) + H⁻ (X = H)", "note": "In ωB97M-V, Co(CO) is a mixture of spins (⟨S²⟩ is 0.99, against 0.75 for a pure doublet), and no energy is corrected for that.", "ωB97M-V": 2.3, "PBE0-D3(BJ)": 2.41, "r²SCAN-D4": 2.29, "B2GP-PLYP-D3(BJ)": 2.69, "CCSD(T)": 2.24}, {"member": "e⁻ + CoMe(CO) → Co(CO) + CH3⁻ (X = Me)", "note": "In ωB97M-V, Co(CO) is a mixture of spins (⟨S²⟩ is 0.99, against 0.75 for a pure doublet), and no energy is corrected for that.", "ωB97M-V": 2.75, "PBE0-D3(BJ)": 2.87, "r²SCAN-D4": 2.75, "B2GP-PLYP-D3(BJ)": 3.06, "CCSD(T)": 2.76}, {"member": "e⁻ + Co(SiH3)(CO) → Co(CO) + SiH3⁻ (X = SiH3, silyl)", "note": "In ωB97M-V, Co(CO) is a mixture of spins (⟨S²⟩ is 0.99, against 0.75 for a pure doublet), and no energy is corrected for that.", "ωB97M-V": 1.36, "PBE0-D3(BJ)": 1.42, "r²SCAN-D4": 1.26, "B2GP-PLYP-D3(BJ)": 1.67, "CCSD(T)": 1.28}, {"member": "e⁻ + Co(SiCl3)(CO) → Co(CO) + SiCl3⁻ (X = SiCl3, trichlorosilyl)", "note": "The methods disagree on the form of Co(SiCl3)(CO): another is lower in r²SCAN-D4, by up to 0.12 eV. In ωB97M-V, Co(CO) is a mixture of spins (⟨S²⟩ is 0.99, against 0.75 for a pure doublet), and no energy is corrected for that.", "ωB97M-V": 0.1, "PBE0-D3(BJ)": 0.21, "r²SCAN-D4": 0.06, "B2GP-PLYP-D3(BJ)": 0.38, "CCSD(T)": 0.08}, {"member": "e⁻ + CoF(CO) → Co(CO) + F⁻ (X = F)", "note": "In ωB97M-V, Co(CO) is a mixture of spins (⟨S²⟩ is 0.99, against 0.75 for a pure doublet), and no energy is corrected for that.", "ωB97M-V": 2.19, "PBE0-D3(BJ)": 2.27, "r²SCAN-D4": 2.29, "B2GP-PLYP-D3(BJ)": 2.45, "CCSD(T)": 2.22}, {"member": "e⁻ + CoCl(CO) → Co(CO) + Cl⁻ (X = Cl)", "note": "In ωB97M-V, Co(CO) is a mixture of spins (⟨S²⟩ is 0.99, against 0.75 for a pure doublet), and no energy is corrected for that.", "ωB97M-V": 1.14, "PBE0-D3(BJ)": 1.22, "r²SCAN-D4": 1.12, "B2GP-PLYP-D3(BJ)": 1.4, "CCSD(T)": 1.12}, {"member": "e⁻ + CoBr(CO) → Co(CO) + Br⁻ (X = Br)", "note": "In ωB97M-V, Co(CO) is a mixture of spins (⟨S²⟩ is 0.99, against 0.75 for a pure doublet), and no energy is corrected for that.", "ωB97M-V": 0.86, "PBE0-D3(BJ)": 0.94, "r²SCAN-D4": 0.81, "B2GP-PLYP-D3(BJ)": 1.12, "CCSD(T)": 0.81}, {"member": "e⁻ + CoI(CO) → Co(CO) + I⁻ (X = I)", "note": "In ωB97M-V, Co(CO) is a mixture of spins (⟨S²⟩ is 0.99, against 0.75 for a pure doublet), and no energy is corrected for that.", "ωB97M-V": 0.55, "PBE0-D3(BJ)": 0.63, "r²SCAN-D4": 0.46, "B2GP-PLYP-D3(BJ)": 0.82, "CCSD(T)": 0.47}, {"member": "e⁻ + Co(acac)(CO) → Co(CO) + acac⁻ (X = acac, acetylacetonato)", "note": "In ωB97M-V, Co(CO) is a mixture of spins (⟨S²⟩ is 0.99, against 0.75 for a pure doublet), and no energy is corrected for that.", "ωB97M-V": 1.8, "PBE0-D3(BJ)": 1.85, "r²SCAN-D4": 1.89, "B2GP-PLYP-D3(BJ)": 2.13}], "agreement": {"margin": 0.05, "all methods": {"on_each_member's_sign": {"agree": 12, "disagree": 0}, "on_each_pair's_order": {"agree": 57, "disagree": 3, "too_close_to_tell": 6}}, "PBE0-D3(BJ) against ωB97M-V": {"on_each_member's_sign": {"agree": 12, "disagree": 0}, "on_each_pair's_order": {"agree": 63, "disagree": 0, "too_close_to_tell": 3}, "mean_difference": 0.0867, "mean_absolute_difference_as_percent_of_the_mean_size": 5.4, "mean_absolute_difference_in_changes_between_members_as_percent_of_their_mean_size": 2.8}, "r²SCAN-D4 against ωB97M-V": {"on_each_member's_sign": {"agree": 12, "disagree": 0}, "on_each_pair's_order": {"agree": 60, "disagree": 1, "too_close_to_tell": 5}, "mean_difference": 0.0308, "mean_absolute_difference_as_percent_of_the_mean_size": 5.1, "mean_absolute_difference_in_changes_between_members_as_percent_of_their_mean_size": 12.7}, "B2GP-PLYP-D3(BJ) against ωB97M-V": {"on_each_member's_sign": {"agree": 12, "disagree": 0}, "on_each_pair's_order": {"agree": 63, "disagree": 0, "too_close_to_tell": 3}, "mean_difference": 0.281, "mean_absolute_difference_as_percent_of_the_mean_size": 17.4, "mean_absolute_difference_in_changes_between_members_as_percent_of_their_mean_size": 6.4}, "CCSD(T) against ωB97M-V": {"on_each_member's_sign": {"agree": 10, "disagree": 0}, "on_each_pair's_order": {"agree": 39, "disagree": 3, "too_close_to_tell": 3}, "mean_difference": 0.029, "mean_absolute_difference_as_percent_of_the_mean_size": 5.9, "mean_absolute_difference_in_changes_between_members_as_percent_of_their_mean_size": 14.0}}}, {"quantity": "the threshold at 0 K of dissociative ionisation, in eV", "methods_and_checks": ["A threshold is the least energy that an electron has to bring for the parts at rest, with no barrier or resonance calculated, and a negative one means that the step gives out energy. Single points in PySCF, in a triple-zeta basis with diffuse functions (quadruple zeta for CCSD(T)), on ωB97X-D3(BJ) structures, with a shared spin–orbit shift and, unless the value is vertical, zero-point energy. A member may never have been made. Each ion has the lowest form that any start reached. Other isomers weren't searched for, and may lie lower. The check that follows covers only the members that are marked as within it. On 16 measured thresholds of dissociative ionisation (of halomethanes, three hydrides and three carbonyls), ωB97M-V is off by a mean of 0.25 eV (2.1%), which passes the limit of 3% that was set beforehand, as do its trends."], "members": [{"member": "e⁻ + CoCp(CO) → Co(CO)⁺ + Cp + 2 e⁻ (X = Cp)", "note": "ωB97M-V is 0.70 eV from CCSD(T) for this value, so the main value is unsure. CCSD(T) is unsure, since its triples move it by 0.79 eV for this value.", "ωB97M-V": 10.43, "PBE0-D3(BJ)": 10.63, "r²SCAN-D4": 11.14, "B2GP-PLYP-D3(BJ)": 10.73, "CCSD(T)": 11.13}, {"member": "e⁻ + Co(MeCp)(CO) → Co(CO)⁺ + MeCp + 2 e⁻ (X = MeCp, methylcyclopentadienyl)", "note": "In the reference determinant of B2GP-PLYP-D3(BJ), Co(MeCp)(CO) is a mixture of spins (⟨S²⟩ is 2.17, against 2.00 for a pure triplet), which makes B2GP-PLYP-D3(BJ) less sure.", "ωB97M-V": 10.35, "PBE0-D3(BJ)": 10.55, "r²SCAN-D4": 11.07, "B2GP-PLYP-D3(BJ)": 10.64}, {"member": "e⁻ + Co(allyl)(CO) → Co(CO)⁺ + allyl + 2 e⁻ (X = allyl, allyl)", "note": "ωB97M-V is 0.53 eV from CCSD(T) for this value, so the main value is unsure. CCSD(T) is unsure, since its triples move it by 0.74 eV for this value.", "ωB97M-V": 9.26, "PBE0-D3(BJ)": 9.47, "r²SCAN-D4": 9.97, "B2GP-PLYP-D3(BJ)": 9.57, "CCSD(T)": 9.79}, {"member": "e⁻ + CoH(CO) → Co(CO)⁺ + H + 2 e⁻ (X = H)", "ωB97M-V": 9.68, "PBE0-D3(BJ)": 9.78, "r²SCAN-D4": 10.24, "B2GP-PLYP-D3(BJ)": 9.85, "CCSD(T)": 9.9}, {"member": "e⁻ + CoMe(CO) → Co(CO)⁺ + CH3 + 2 e⁻ (X = Me)", "ωB97M-V": 9.42, "PBE0-D3(BJ)": 9.59, "r²SCAN-D4": 9.89, "B2GP-PLYP-D3(BJ)": 9.66, "CCSD(T)": 9.75}, {"member": "e⁻ + Co(SiH3)(CO) → Co(CO)⁺ + SiH3 + 2 e⁻ (X = SiH3, silyl)", "ωB97M-V": 9.42, "PBE0-D3(BJ)": 9.53, "r²SCAN-D4": 9.8, "B2GP-PLYP-D3(BJ)": 9.56, "CCSD(T)": 9.6}, {"member": "e⁻ + Co(SiCl3)(CO) → Co(CO)⁺ + SiCl3 + 2 e⁻ (X = SiCl3, trichlorosilyl)", "note": "The methods disagree on the form of Co(SiCl3)(CO): another is lower in r²SCAN-D4, by up to 0.12 eV.", "ωB97M-V": 9.74, "PBE0-D3(BJ)": 9.8, "r²SCAN-D4": 10.02, "B2GP-PLYP-D3(BJ)": 9.87, "CCSD(T)": 9.94}, {"member": "e⁻ + CoF(CO) → Co(CO)⁺ + F + 2 e⁻ (X = F)", "note": "ωB97M-V is 0.37 eV from CCSD(T) for this value, so the main value is unsure.", "ωB97M-V": 12.14, "PBE0-D3(BJ)": 12.28, "r²SCAN-D4": 12.85, "B2GP-PLYP-D3(BJ)": 12.45, "CCSD(T)": 12.51}, {"member": "e⁻ + CoCl(CO) → Co(CO)⁺ + Cl + 2 e⁻ (X = Cl)", "ωB97M-V": 11.34, "PBE0-D3(BJ)": 11.53, "r²SCAN-D4": 11.97, "B2GP-PLYP-D3(BJ)": 11.55, "CCSD(T)": 11.59}, {"member": "e⁻ + CoBr(CO) → Co(CO)⁺ + Br + 2 e⁻ (X = Br)", "ωB97M-V": 10.71, "PBE0-D3(BJ)": 10.99, "r²SCAN-D4": 11.41, "B2GP-PLYP-D3(BJ)": 11.0, "CCSD(T)": 11.02}, {"member": "e⁻ + CoI(CO) → Co(CO)⁺ + I + 2 e⁻ (X = I)", "ωB97M-V": 10.08, "PBE0-D3(BJ)": 10.38, "r²SCAN-D4": 10.74, "B2GP-PLYP-D3(BJ)": 10.38, "CCSD(T)": 10.35}, {"member": "e⁻ + Co(acac)(CO) → Co(CO)⁺ + acac + 2 e⁻ (X = acac, acetylacetonato)", "ωB97M-V": 11.12, "PBE0-D3(BJ)": 11.32, "r²SCAN-D4": 11.88, "B2GP-PLYP-D3(BJ)": 11.59}], "agreement": {"margin": 0.05, "all methods": {"on_each_member's_sign": {"agree": 12, "disagree": 0}, "on_each_pair's_order": {"agree": 59, "disagree": 4, "too_close_to_tell": 3}}, "PBE0-D3(BJ) against ωB97M-V": {"on_each_member's_sign": {"agree": 12, "disagree": 0}, "on_each_pair's_order": {"agree": 64, "disagree": 0, "too_close_to_tell": 2}, "mean_difference": 0.18, "mean_absolute_difference_as_percent_of_the_mean_size": 1.7, "mean_absolute_difference_in_changes_between_members_as_percent_of_their_mean_size": 7.8}, "r²SCAN-D4 against ωB97M-V": {"on_each_member's_sign": {"agree": 12, "disagree": 0}, "on_each_pair's_order": {"agree": 61, "disagree": 3, "too_close_to_tell": 2}, "mean_difference": 0.608, "mean_absolute_difference_as_percent_of_the_mean_size": 5.9, "mean_absolute_difference_in_changes_between_members_as_percent_of_their_mean_size": 16.2}, "B2GP-PLYP-D3(BJ) against ωB97M-V": {"on_each_member's_sign": {"agree": 12, "disagree": 0}, "on_each_pair's_order": {"agree": 62, "disagree": 0, "too_close_to_tell": 4}, "mean_difference": 0.263, "mean_absolute_difference_as_percent_of_the_mean_size": 2.6, "mean_absolute_difference_in_changes_between_members_as_percent_of_their_mean_size": 10.1}, "CCSD(T) against ωB97M-V": {"on_each_member's_sign": {"agree": 10, "disagree": 0}, "on_each_pair's_order": {"agree": 40, "disagree": 2, "too_close_to_tell": 3}, "mean_difference": 0.336, "mean_absolute_difference_as_percent_of_the_mean_size": 3.3, "mean_absolute_difference_in_changes_between_members_as_percent_of_their_mean_size": 16.6}}}, {"quantity": "the threshold at 0 K of dissociative attachment, with the electron on what remains, in eV", "methods_and_checks": ["A threshold is the least energy that an electron has to bring for the parts at rest, with no barrier or resonance calculated, and a negative one means that the step gives out energy. Single points in PySCF, in a triple-zeta basis with diffuse functions (quadruple zeta for CCSD(T)), on ωB97X-D3(BJ) structures, with a shared spin–orbit shift and, unless the value is vertical, zero-point energy. A member may never have been made. Each ion has the lowest form that any start reached. Other isomers weren't searched for, and may lie lower. Thresholds of attachment aren't checked against measurements."], "members": [{"member": "e⁻ + CoCp(CO) → Co(CO)⁻ + Cp (X = Cp)", "note": "In ωB97M-V, Co(CO)⁻ is a mixture of spins (⟨S²⟩ is 2.25, against 2.00 for a pure triplet), and no energy is corrected for that.", "ωB97M-V": 3.2, "PBE0-D3(BJ)": 3.04, "r²SCAN-D4": 2.87, "B2GP-PLYP-D3(BJ)": 3.27, "CCSD(T)": 3.22}, {"member": "e⁻ + Co(MeCp)(CO) → Co(CO)⁻ + MeCp (X = MeCp, methylcyclopentadienyl)", "note": "In the reference determinant of B2GP-PLYP-D3(BJ), Co(MeCp)(CO) is a mixture of spins (⟨S²⟩ is 2.17, against 2.00 for a pure triplet), which makes B2GP-PLYP-D3(BJ) less sure. In ωB97M-V, Co(CO)⁻ is a mixture of spins (⟨S²⟩ is 2.25, against 2.00 for a pure triplet), and no energy is corrected for that.", "ωB97M-V": 3.13, "PBE0-D3(BJ)": 2.96, "r²SCAN-D4": 2.79, "B2GP-PLYP-D3(BJ)": 3.18}, {"member": "e⁻ + Co(allyl)(CO) → Co(CO)⁻ + allyl (X = allyl, allyl)", "note": "In ωB97M-V, Co(CO)⁻ is a mixture of spins (⟨S²⟩ is 2.25, against 2.00 for a pure triplet), and no energy is corrected for that.", "ωB97M-V": 2.03, "PBE0-D3(BJ)": 1.88, "r²SCAN-D4": 1.69, "B2GP-PLYP-D3(BJ)": 2.12, "CCSD(T)": 1.89}, {"member": "e⁻ + CoH(CO) → Co(CO)⁻ + H (X = H)", "note": "ωB97M-V is 0.46 eV from CCSD(T) for this value, so the main value is unsure. In ωB97M-V, Co(CO)⁻ is a mixture of spins (⟨S²⟩ is 2.25, against 2.00 for a pure triplet), and no energy is corrected for that.", "ωB97M-V": 2.45, "PBE0-D3(BJ)": 2.18, "r²SCAN-D4": 1.97, "B2GP-PLYP-D3(BJ)": 2.39, "CCSD(T)": 1.99}, {"member": "e⁻ + CoMe(CO) → Co(CO)⁻ + CH3 (X = Me)", "note": "In ωB97M-V, Co(CO)⁻ is a mixture of spins (⟨S²⟩ is 2.25, against 2.00 for a pure triplet), and no energy is corrected for that.", "ωB97M-V": 2.19, "PBE0-D3(BJ)": 1.99, "r²SCAN-D4": 1.62, "B2GP-PLYP-D3(BJ)": 2.2, "CCSD(T)": 1.84}, {"member": "e⁻ + Co(SiH3)(CO) → Co(CO)⁻ + SiH3 (X = SiH3, silyl)", "note": "ωB97M-V is 0.49 eV from CCSD(T) for this value, so the main value is unsure. In ωB97M-V, Co(CO)⁻ is a mixture of spins (⟨S²⟩ is 2.25, against 2.00 for a pure triplet), and no energy is corrected for that.", "ωB97M-V": 2.19, "PBE0-D3(BJ)": 1.93, "r²SCAN-D4": 1.53, "B2GP-PLYP-D3(BJ)": 2.1, "CCSD(T)": 1.7}, {"member": "e⁻ + Co(SiCl3)(CO) → Co(CO)⁻ + SiCl3 (X = SiCl3, trichlorosilyl)", "note": "The methods disagree on the form of Co(SiCl3)(CO): another is lower in r²SCAN-D4, by up to 0.12 eV. ωB97M-V is 0.47 eV from CCSD(T) for this value, so the main value is unsure. Its own record has more doubts.", "ωB97M-V": 2.51, "PBE0-D3(BJ)": 2.2, "r²SCAN-D4": 1.75, "B2GP-PLYP-D3(BJ)": 2.42, "CCSD(T)": 2.03}, {"member": "e⁻ + CoF(CO) → Co(CO)⁻ + F (X = F)", "note": "In ωB97M-V, Co(CO)⁻ is a mixture of spins (⟨S²⟩ is 2.25, against 2.00 for a pure triplet), and no energy is corrected for that.", "ωB97M-V": 4.91, "PBE0-D3(BJ)": 4.68, "r²SCAN-D4": 4.57, "B2GP-PLYP-D3(BJ)": 4.99, "CCSD(T)": 4.6}, {"member": "e⁻ + CoCl(CO) → Co(CO)⁻ + Cl (X = Cl)", "note": "ωB97M-V is 0.43 eV from CCSD(T) for this value, so the main value is unsure. In ωB97M-V, Co(CO)⁻ is a mixture of spins (⟨S²⟩ is 2.25, against 2.00 for a pure triplet), and no energy is corrected for that.", "ωB97M-V": 4.11, "PBE0-D3(BJ)": 3.93, "r²SCAN-D4": 3.69, "B2GP-PLYP-D3(BJ)": 4.1, "CCSD(T)": 3.68}, {"member": "e⁻ + CoBr(CO) → Co(CO)⁻ + Br (X = Br)", "note": "ωB97M-V is 0.37 eV from CCSD(T) for this value, so the main value is unsure. In ωB97M-V, Co(CO)⁻ is a mixture of spins (⟨S²⟩ is 2.25, against 2.00 for a pure triplet), and no energy is corrected for that.", "ωB97M-V": 3.48, "PBE0-D3(BJ)": 3.39, "r²SCAN-D4": 3.13, "B2GP-PLYP-D3(BJ)": 3.55, "CCSD(T)": 3.11}, {"member": "e⁻ + CoI(CO) → Co(CO)⁻ + I (X = I)", "note": "ωB97M-V is 0.42 eV from CCSD(T) for this value, so the main value is unsure. In ωB97M-V, Co(CO)⁻ is a mixture of spins (⟨S²⟩ is 2.25, against 2.00 for a pure triplet), and no energy is corrected for that.", "ωB97M-V": 2.86, "PBE0-D3(BJ)": 2.79, "r²SCAN-D4": 2.47, "B2GP-PLYP-D3(BJ)": 2.93, "CCSD(T)": 2.44}, {"member": "e⁻ + Co(acac)(CO) → Co(CO)⁻ + acac (X = acac, acetylacetonato)", "note": "In ωB97M-V, Co(CO)⁻ is a mixture of spins (⟨S²⟩ is 2.25, against 2.00 for a pure triplet), and no energy is corrected for that.", "ωB97M-V": 3.9, "PBE0-D3(BJ)": 3.73, "r²SCAN-D4": 3.6, "B2GP-PLYP-D3(BJ)": 4.13}], "agreement": {"margin": 0.05, "all methods": {"on_each_member's_sign": {"agree": 12, "disagree": 0}, "on_each_pair's_order": {"agree": 60, "disagree": 4, "too_close_to_tell": 2}}, "PBE0-D3(BJ) against ωB97M-V": {"on_each_member's_sign": {"agree": 12, "disagree": 0}, "on_each_pair's_order": {"agree": 63, "disagree": 0, "too_close_to_tell": 3}, "mean_difference": -0.188, "mean_absolute_difference_as_percent_of_the_mean_size": 6.1, "mean_absolute_difference_in_changes_between_members_as_percent_of_their_mean_size": 8.0}, "r²SCAN-D4 against ωB97M-V": {"on_each_member's_sign": {"agree": 12, "disagree": 0}, "on_each_pair's_order": {"agree": 62, "disagree": 3, "too_close_to_tell": 1}, "mean_difference": -0.44, "mean_absolute_difference_as_percent_of_the_mean_size": 14.3, "mean_absolute_difference_in_changes_between_members_as_percent_of_their_mean_size": 15.5}, "B2GP-PLYP-D3(BJ) against ωB97M-V": {"on_each_member's_sign": {"agree": 12, "disagree": 0}, "on_each_pair's_order": {"agree": 62, "disagree": 0, "too_close_to_tell": 4}, "mean_difference": 0.035, "mean_absolute_difference_as_percent_of_the_mean_size": 2.5, "mean_absolute_difference_in_changes_between_members_as_percent_of_their_mean_size": 9.8}, "CCSD(T) against ωB97M-V": {"on_each_member's_sign": {"agree": 10, "disagree": 0}, "on_each_pair's_order": {"agree": 40, "disagree": 2, "too_close_to_tell": 3}, "mean_difference": -0.343, "mean_absolute_difference_as_percent_of_the_mean_size": 11.6, "mean_absolute_difference_in_changes_between_members_as_percent_of_their_mean_size": 16.5}}}]}